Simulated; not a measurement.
{"formula": "Ta2Mn3Ni", "space_group": "R-3m", "property": "Bader charges", "method": {"name": "r²SCAN, with Bader's analysis of the density", "program": "our DFT code", "known_error": "In our tests on over 100 crystals, our DFT code's and VASP's mean charges of an element differed by 0.01 e in the median, and by about 0.3 e at most, in perchlorates, where our DFT code's match a calculation with all the electrons."}, "notes": ["A Bader charge is not an oxidation state: in a salt it's usually smaller, and in an alloy it also counts how the atoms share the space.", "Our own script averages the atoms' charges, and gives any maximum of the density on a bond between two like atoms of a non-metal or metalloid to those atoms.", "Electrons between the atoms, as in an electride, count as an atom's unless the density has a maximum there.", "The values leave out spin–orbit coupling.", "The remaining notes are on the crystal's structure and ground state.", "r²SCAN can give a metal moments that are too large, or that the real one lacks, and can choose the wrong order."], "caution": "The crystal's structure or ground state is in some doubt; see the notes after the results.", "values": {"mean_charges_e": {"Ta": 0.68, "Mn": -0.14, "Ni": -0.93}, "mean_basin_volumes_Å3": {"Ta": 16.1, "Mn": 12.6, "Ni": 13.7}}, "structure": {"cell": {"a": 4.931, "c": 11.923}, "sites": [["Ta", "6c", 0, 0, 0.3758], ["Mn", "9d", 0.5, 0, 0.5], ["Ni", "3a", 0, 0, 0]], "relaxed_in": "r²SCAN", "starting_structure": "a calculated one from the Alexandria database"}, "ground_state": {"method": "r²SCAN", "program": "our DFT code", "energy_above_hull_meV_per_atom": 63, "magnetic_order": "antiferromagnetic"}, "notes_on_the_results": {"notes": ["The remaining notes are on the crystal's structure and ground state.", "A non-collinear magnetic order, of which none was calculated, is likely to be lower.", "In its magnetic order, a distortion strains the crystal by up to 1.7%, which is averaged out in the structure that is given."]}, "run_times": {"this_property": ["Our DFT code, r²SCAN single point with Bader charges (12 atoms, 500 k-points, spin-polarised): 60 s on 16 vCPUs (AMD EPYC)."]}}